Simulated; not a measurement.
{"formula": "Tm(SeO3)Cl", "space_group": "Pnma", "property": "lattice thermal conductivity", "of": {"temperature_K": 300}, "method": {"name": "the phonons' Boltzmann equation with three-phonon, four-phonon and isotope scattering, and wave-like tunnelling between branches, on forces from r²SCAN", "program": "Our DFT code, phono3py 4.13 and FourPhonon 1.3, with our own scripts for the force constants", "known_error": "In our test of r²SCAN near 300 K on 44 crystals that are bonded in three dimensions, it lay typically 13% above single crystals' measured values and 50% above polycrystals', and one in ten was off by a factor of 2."}, "notes": ["The crystal is taken as perfectly ordered, and any mixing of its elements on one kind of site, as in a solid solution, would usually lower the conductivity, and greatly if their masses differ widely.", "The conductivity is a mean over directions, for the perfect lattice as it is at 0 K, whether or not that survives to this temperature.", "The force constants were fitted to the forces in 58 randomly displaced supercells, with Born charges found by perturbation theory in our DFT code with r²SCAN.", "The strongest bonds set the cubic forces' share, which says little of a loosely held atom.", "The carriers' medians are weighted by the heat that each mode carries, and that of the free path needn't be the product of the other two. These medians follow whichever modes still carry the heat, so more scattering can raise them.", "The carriers' speed along a direction is only its part that way, and the figures that name no direction are of the mean.", "Branches are counted from the lowest at each wavevector.", "The phonons' mesh has 245 wavevectors, and a listed mode's share of the heat is that of all its equivalent wavevectors together. The modes nearest Γ also stand for the longer waves that the mesh misses, so their shares, and those of the lowest frequencies, depend on the mesh. The four-phonon rates are sampled at random, so the lifetime and share of a mode that is scattered mostly that way can be far off.", "Tunnelling between branches is in the conductivity, and is left out of the shares of the heat and of the medians.", "The 4f levels of Tm, which scatter phonons and hold heat in a real crystal, are left out.", "An element's sites are numbered in the order in which the structure lists them.", "Wavevectors q are in the reciprocal axes of the conventional cell.", "Our tests of these vibrations against measurement had no crystal with a partly filled 4f shell in the core.", "The remaining notes are on the crystal's structure and ground state.", "Tm is calculated as trivalent, with its 4f electrons held in the core, so their moment and levels are left out. Its PAW file is pslibrary's, regenerated with an added f projector that was set by agreement with VASP.", "Tm's empty 4f level may really lie below the conduction band, and narrow the gap.", "The gap in r²SCAN is usually too narrow, unless a real 4f level lies inside it."], "structure": {"cell": {"a": 7.228, "b": 6.831, "c": 8.676}, "sites": [["Tm", "4c", 0.1002, 0.25, 0.0386], ["Se", "4c", 0.2103, 0.25, 0.6335], ["Cl", "4c", 0.4317, 0.25, 0.1861], ["O", "4c", 0.2496, 0.25, 0.8234], ["O", "8d", 0.1391, 0.5715, 0.0694]], "relaxed_in": "r²SCAN", "starting_structure": "a calculated one from the Materials Project"}, "values": {"conductivity_W_per_m_K": 2.5, "conductivity_by_axis_W_per_m_K": {"a": 1.3, "b": 3.9, "c": 2.3}, "isotopically_pure_conductivity_W_per_m_K": 2.5, "conductivity_in_100_nm_grains_W_per_m_K": 1.9, "conductivity_by_axis_within_one_100_nm_grain_W_per_m_K": {"a": 0.99, "b": 3.1, "c": 1.7}, "frequency_below_which_heat_is_carried_in_100_nm_grains_cm-1": {"50%": 48, "90%": 170}, "percent_of_heat_by_the_lowest_three_branches_in_100_nm_grains": 57, "lattice_thermal_diffusivity_mm2_per_s": 1.3, "isochoric_heat_capacity_MJ_per_m3_K": 1.87, "heat_carriers": {"median_free_path_nm": 21, "median_speed_km_per_s": 2.1, "median_lifetime_ps": 7.8, "percent_of_heat_capacity_that_carries_half_the_heat": 1.2}, "heat_carriers_along_the_best_direction": {"median_speed_km_per_s": 2.1, "median_lifetime_ps": 6.5, "percent_of_heat_capacity_that_carries_half_the_heat": 0.79}, "heat_carriers_along_the_worst_direction": {"median_speed_km_per_s": 1.4, "median_lifetime_ps": 10.0, "percent_of_heat_capacity_that_carries_half_the_heat": 0.38}, "frequency_below_which_heat_is_carried_cm-1": {"50%": 45, "90%": 142}, "percent_of_heat_by_frequency_cm-1": {"0 to 25": 22, "25 to 50": 42, "50 to 75": 13, "75 to 100": 6, "100 to 125": 5, "125 to 150": 3, "150 to 175": 2, "175 to 200": 1, "200 to 225": 0, "225 to 250": 1, "over 250": 5}, "percent_of_heat_by_branch": {"1": 20, "2": 26, "3": 20, "4": 8, "5": 2, "6": 1, "7 to 72": 24}, "modes_that_carry_the_most_heat": [{"branch": 2, "at": "q = (0, 1/7, 0)", "equivalent_wavevectors": 2, "frequency_cm-1": 15, "speed_km_per_s": 2.1, "lifetime_ps": 130, "percent_of_heat": 3.6}, {"branch": 3, "at": "q = (1/7, 1/7, 0)", "equivalent_wavevectors": 4, "frequency_cm-1": 42, "speed_km_per_s": 5.4, "lifetime_ps": 10, "percent_of_heat": 3.2}, {"branch": 2, "at": "q = (1/7, 0, 1/5)", "equivalent_wavevectors": 4, "frequency_cm-1": 19, "speed_km_per_s": 2.3, "lifetime_ps": 38, "percent_of_heat": 2.3}, {"branch": 3, "at": "q = (0, 1/7, 0)", "equivalent_wavevectors": 2, "frequency_cm-1": 41, "speed_km_per_s": 5.5, "lifetime_ps": 12, "percent_of_heat": 2.3}, {"branch": 2, "at": "q = (2/7, 1/7, 1/5)", "equivalent_wavevectors": 8, "frequency_cm-1": 43, "speed_km_per_s": 4.1, "lifetime_ps": 8.3, "percent_of_heat": 2.3}, {"branch": 1, "at": "q = (0, 0, 1/5)", "equivalent_wavevectors": 2, "frequency_cm-1": 16, "speed_km_per_s": 1.9, "lifetime_ps": 76, "percent_of_heat": 2.0}, {"branch": 2, "at": "q = (1/7, 1/7, 1/5)", "equivalent_wavevectors": 8, "frequency_cm-1": 40, "speed_km_per_s": 3.3, "lifetime_ps": 9.5, "percent_of_heat": 2.0}, {"branch": 2, "at": "q = (1/7, 1/7, 2/5)", "equivalent_wavevectors": 8, "frequency_cm-1": 48, "speed_km_per_s": 3.9, "lifetime_ps": 7.9, "percent_of_heat": 1.9}], "heat_capacity_weighted_anharmonic_linewidth_percent_of_frequency": 2.5, "cubic_forces_at_classical_thermal_displacements_percent_of_harmonic": 16, "four_phonon_percent_of_heat_carrying_phonons_scattering": 19, "tunnelling_percent_of_conductivity": 10}, "ground_state": {"method": "r²SCAN", "program": "our DFT code", "energy_above_hull_meV_per_atom": 0, "magnetic_order_without_4f_moments": "none"}, "notes_on_the_results": {"notes": ["The conductivity would be 25% higher without four-phonon scattering, and unchanged in the relaxation-time approximation.", "Our own correction for the longest sound waves, which phono3py's mesh samples poorly, gives 12% of the conductivity.", "The grains' walls are taken to scatter every phonon. The conductivity in grains includes 0.24 W/(m K) of tunnelling, which was calculated again with the walls' scattering added to the modes' widths. The values by axis within one grain include tunnelling.", "Tunnelling isn't calculated again for the mean values without four-phonon scattering and with one isotope of each element, but is held at 0.24 W/(m K).", "By the fitted force constants, the lowest optical mode at Γ is 44 cm⁻¹, moving the atoms mostly along b, with 48% of its kinetic energy on Tm, 36% on Se and 13% on O (12% on O2); and the lowest mode of the waves that double the cell, at q = (1/2, 0, 0), is 29 cm⁻¹, moving the atoms mostly along b, with 51% of its kinetic energy on Tm, 25% on Se, 14% on O (11% on O2) and 10% on Cl. Under 40 cm⁻¹ the fit can be off by tens of cm⁻¹, and can hide a weak instability. A mode can be low because its atoms are heavy, so these shares needn't show which atom is held most loosely.", "A separate calculation of its harmonic spectrum, by frozen waves, found no imaginary mode at its own wavevectors."]}, "run_times": {"this_property": ["Drawing of randomly displaced supercells: 2 s on 4 vCPUs (AMD EPYC).", "Our DFT code, r²SCAN single point, 62 runs: from 11 s (72 atoms, 4 k-points) to 40 s (120 atoms, 6 k-points) on 16 vCPUs (AMD EPYC), summing to 20 min.", "Our DFT code, r²SCAN DFPT permittivity and Born charges with their ground state (24 atoms, 24 k-points, 96-point k-mesh for the field's response in a reduced basis): 3.2 min on 16 vCPUs (AMD EPYC).", "phono3py and FourPhonon, phonon Boltzmann transport with three-phonon scattering and randomly sampled four-phonon processes, after a fit of force constants to given forces (24 atoms, 245 three-phonon q-points): 5.1 min on 16 vCPUs (AMD EPYC).", "Together these used 7.7 vCPU-hours."]}}